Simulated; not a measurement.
{"series": "TiCp2* → Ti(Cp)* + (Cp)* (Cp is cyclopentadienyl, C5H5), on the clean faces of conductors", "what_changes": "the face", "about": "These values are gathered from the members' own records, and the series may have further members that aren't given here. A pair of members is compared in the methods that have both. The methods disagree on it if two put it in opposite orders, each by more than any stated margin, and it's otherwise too close to tell if one is within that margin. Signs are counted likewise. A percentage is null where the mean size is within the margin. Agreement between methods doesn't show that they're right.", "quantities": [{"quantity": "the reaction's energy, in eV", "methods_and_checks": ["Plane-wave PAW DFT. rev-vdW-DF2 made the structures and vibrations, from starts that learned potentials proposed, and r²SCAN+rVV10, optB88-vdW and RPBE are single points on those structures. optB88-vdW is close kin to rev-vdW-DF2, so their agreement shows little, and RPBE has no dispersion, so it binds large fragments too weakly. A star marks what is adsorbed. Each fragment is alone in its cell on a clean face, where a film that grows is crowded and rough. Energies are electronic, with no zero-point energy unless they say so. Against 9 binding energies of H, O and small molecules on Ru, Rh and Ir, derived from measurements, the mean absolute error was 0.33 eV (29% of the mean size) in rev-vdW-DF2, 0.49 (43%) in r²SCAN+rVV10, 0.33 (29%) in optB88-vdW and 0.29 (25%) in RPBE. In rev-vdW-DF2, all of them were too strong. RPBE's error is mostly that of NH₃ and two alkanes, which it binds too weakly or not at all. In rev-vdW-DF2, 7 differences between them of over 0.2 eV (0.61 on average) were 25% off, and 100% had the right sign. So rev-vdW-DF2 missed our pass mark (0.2 eV and 25%, with differences under 50% off and 85% right in sign). Trends between faces are barely tested. No measured case had a halogen, a precursor or a large ligand, or was on Mo or a compound. In all 26 whole reactions that were checked against tabulated enthalpies (of metal halides, carbonyls and RuO₄), all four methods put the way from the gaseous precursor to the film too far uphill, by a mean 1.6 to 1.9 eV a molecule (47% to 57% of the mean size). Their spread doesn't show this error, and how it's shared among the steps is unknown."], "members": [{"member": "Al₃Ti(110)", "rev-vdW-DF2": -0.44, "r²SCAN+rVV10": -0.6, "optB88-vdW": -0.47, "RPBE": -0.77}, {"member": "C49-TiSi₂(021)", "note": "TiCp2* moves an atom of the slab by 1.41 Å, so it doesn't simply lie on the face as that was cut.", "rev-vdW-DF2": -0.64, "r²SCAN+rVV10": -0.61, "optB88-vdW": -0.55, "RPBE": -0.67}, {"member": "C54-TiSi₂(111)", "note": "(Cp)* moves an atom of the slab by 1.39 Å, so it doesn't simply lie on the face as that was cut.", "rev-vdW-DF2": -0.81, "r²SCAN+rVV10": -0.59, "optB88-vdW": -0.81, "RPBE": -0.58}, {"member": "C54-TiSi₂(131)", "note": "TiCp2* has a ring that lies on the slab, and holds its Ti by only one carbon, so it's well on the way to splitting.", "rev-vdW-DF2": -0.14, "r²SCAN+rVV10": -0.23, "optB88-vdW": -0.17, "RPBE": -0.41}, {"member": "TiN(100)", "rev-vdW-DF2": 0.36, "r²SCAN+rVV10": 0.19, "optB88-vdW": 0.28, "RPBE": -0.03}, {"member": "TiSi(210)", "note": "TiCp2* moves an atom of the slab by 0.76 Å, so it doesn't simply lie on the face as that was cut.", "rev-vdW-DF2": -0.19, "r²SCAN+rVV10": -0.2, "optB88-vdW": -0.22, "RPBE": -0.49}, {"member": "Ti₅Si₃(0001)", "note": "TiCp2* has no spin in r²SCAN+rVV10, which would make the slab a stronger magnet. Its energy includes rev-vdW-DF2's change with spin less the clean slab's, of -0.03 eV. TiCp2* had the program's warning on its electronic state: unconfirmed state. Ti(Cp)* has no spin in r²SCAN+rVV10, which would make the slab a stronger magnet. Its energy includes rev-vdW-DF2's change with spin less the clean slab's, of -0.05 eV. (Cp)* has no spin in r²SCAN+rVV10, which would make the slab a stronger magnet. Its energy includes rev-vdW-DF2's change with spin less the clean slab's, of -0.02 eV. (Cp)* had the program's warning on its electronic state: unconfirmed state.", "rev-vdW-DF2": -0.21, "r²SCAN+rVV10": -0.16, "optB88-vdW": -0.25, "RPBE": -0.88}], "agreement": {"margin": 0.05, "all methods but RPBE": {"on_each_member's_sign": {"agree": 7, "disagree": 0}, "on_each_pair's_order": {"agree": 15, "disagree": 1, "too_close_to_tell": 5}}, "all methods": {"on_each_member's_sign": {"agree": 6, "disagree": 0, "too_close_to_tell": 1}, "on_each_pair's_order": {"agree": 12, "disagree": 7, "too_close_to_tell": 2}}, "r²SCAN+rVV10 against rev-vdW-DF2": {"on_each_member's_sign": {"agree": 7, "disagree": 0}, "on_each_pair's_order": {"agree": 15, "disagree": 1, "too_close_to_tell": 5}, "mean_difference": -0.0186, "mean_absolute_difference_as_percent_of_the_mean_size": 26.2, "mean_absolute_difference_in_changes_between_members_as_percent_of_their_mean_size": 35.9}, "optB88-vdW against rev-vdW-DF2": {"on_each_member's_sign": {"agree": 7, "disagree": 0}, "on_each_pair's_order": {"agree": 19, "disagree": 0, "too_close_to_tell": 2}, "mean_difference": -0.0171, "mean_absolute_difference_as_percent_of_the_mean_size": 10.8, "mean_absolute_difference_in_changes_between_members_as_percent_of_their_mean_size": 12.4}, "RPBE against rev-vdW-DF2": {"on_each_member's_sign": {"agree": 6, "disagree": 0, "too_close_to_tell": 1}, "on_each_pair's_order": {"agree": 13, "disagree": 6, "too_close_to_tell": 2}, "mean_difference": -0.251, "mean_absolute_difference_as_percent_of_the_mean_size": 79.6, "mean_absolute_difference_in_changes_between_members_as_percent_of_their_mean_size": 73.1}}}, {"quantity": "the barrier, as the rise from the reactants to the highest of them, the top and the products, in eV", "methods_and_checks": ["Plane-wave PAW DFT. rev-vdW-DF2 made the structures and vibrations, from starts that learned potentials proposed, and r²SCAN+rVV10, optB88-vdW and RPBE are single points on those structures. optB88-vdW is close kin to rev-vdW-DF2, so their agreement shows little, and RPBE has no dispersion, so it binds large fragments too weakly. A star marks what is adsorbed. Each fragment is alone in its cell on a clean face, where a film that grows is crowded and rough. Energies are electronic, with no zero-point energy unless they say so. Against 15 barriers of small molecules on Ru, Rh, Ir and NiAl, derived from measurements (three are those of functionals that match molecular beams, one of them RPBE), the mean absolute error was 0.41 eV (46% of the mean size) in rev-vdW-DF2, 0.50 (55%) in r²SCAN+rVV10, 0.35 (39%) in optB88-vdW and 0.16 (18%) in RPBE. On average rev-vdW-DF2 put the 7 from the gas 0.56 eV (77%) too low, the 5 splittings on the surface 0.29 eV (31%) too low and the 3 recombinations 0.28 eV (22%) too high. In rev-vdW-DF2, 29 differences between them of over 0.2 eV (0.87 on average) were 58% off, and 86% had the right sign. So rev-vdW-DF2 missed our pass mark (0.2 eV and 25%, with differences under 50% off and 85% right in sign). RPBE met it. Trends between faces are barely tested. No measured case had a halogen, a precursor or a large ligand, or was on Mo or a silicide. In all 26 whole reactions that were checked against tabulated enthalpies (of metal halides, carbonyls and RuO₄), all four methods put the way from the gaseous precursor to the film too far uphill, by a mean 1.6 to 1.9 eV a molecule (47% to 57% of the mean size). Their spread doesn't show this error, and how it's shared among the steps is unknown."], "members": [{"member": "Al₃Ti(110)", "note": "The Ti–C distance is already 2.72 Å in the minimum before this saddle, as such a bond is stretched in the reactant too. ", "rev-vdW-DF2": 0.12, "r²SCAN+rVV10": 0.03, "optB88-vdW": 0.08, "RPBE": 0.0}, {"member": "C49-TiSi₂(021)", "note": "TiCp2* moves an atom of the slab by 1.41 Å, so it doesn't simply lie on the face as that was cut.", "rev-vdW-DF2": 0.79, "r²SCAN+rVV10": 0.77, "optB88-vdW": 0.78, "RPBE": 0.58}, {"member": "C54-TiSi₂(111)", "note": "The reactants are still whole on both sides of this saddle, so it only changes how they're bound. (Cp)* moves an atom of the slab by 1.39 Å, so it doesn't simply lie on the face as that was cut.", "rev-vdW-DF2": 0.81, "r²SCAN+rVV10": 1.06, "optB88-vdW": 0.84, "RPBE": 1.24}, {"member": "C54-TiSi₂(131)", "note": "TiCp2* has a ring that lies on the slab, and holds its Ti by only one carbon, so it's well on the way to splitting.", "rev-vdW-DF2": 0.74, "r²SCAN+rVV10": 0.84, "optB88-vdW": 0.69, "RPBE": 0.6}, {"member": "TiN(100)", "note": "On a rigid slab the saddle has no imaginary mode, so its lowest one is left out of the rates.", "rev-vdW-DF2": 0.57, "r²SCAN+rVV10": 0.51, "optB88-vdW": 0.48, "RPBE": 0.55}, {"member": "TiSi(210)", "note": "The reactants are still whole on both sides of this saddle, so it only changes how they're bound. TiCp2* moves an atom of the slab by 0.76 Å, so it doesn't simply lie on the face as that was cut.", "rev-vdW-DF2": 0.75, "r²SCAN+rVV10": 0.83, "optB88-vdW": 0.68, "RPBE": 0.54}, {"member": "Ti₅Si₃(0001)", "note": "TiCp2* has no spin in r²SCAN+rVV10, which would make the slab a stronger magnet. Its energy includes rev-vdW-DF2's change with spin less the clean slab's, of -0.03 eV. TiCp2* had the program's warning on its electronic state: unconfirmed state. Ti(Cp)* has no spin in r²SCAN+rVV10, which would make the slab a stronger magnet. Its energy includes rev-vdW-DF2's change with spin less the clean slab's, of -0.05 eV. (Cp)* has no spin in r²SCAN+rVV10, which would make the slab a stronger magnet. Its energy includes rev-vdW-DF2's change with spin less the clean slab's, of -0.02 eV. (Cp)* had the program's warning on its electronic state: unconfirmed state. The top has no spin in r²SCAN+rVV10, which would make the slab a stronger magnet. Its energy includes rev-vdW-DF2's change with spin less the clean slab's, of -0.03 eV. The top had the program's warning on its electronic state: unconfirmed state.", "rev-vdW-DF2": 0.63, "r²SCAN+rVV10": 0.68, "optB88-vdW": 0.61, "RPBE": 0.31}], "agreement": {"margin": 0.05, "all methods but RPBE": {"on_each_member's_sign": {"agree": 6, "disagree": 0, "too_close_to_tell": 1}, "on_each_pair's_order": {"agree": 17, "disagree": 2, "too_close_to_tell": 2}}, "all methods": {"on_each_member's_sign": {"agree": 6, "disagree": 0, "too_close_to_tell": 1}, "on_each_pair's_order": {"agree": 13, "disagree": 3, "too_close_to_tell": 5}}, "r²SCAN+rVV10 against rev-vdW-DF2": {"on_each_member's_sign": {"agree": 6, "disagree": 0, "too_close_to_tell": 1}, "on_each_pair's_order": {"agree": 17, "disagree": 0, "too_close_to_tell": 4}, "mean_difference": 0.0443, "mean_absolute_difference_as_percent_of_the_mean_size": 14.7, "mean_absolute_difference_in_changes_between_members_as_percent_of_their_mean_size": 54.8}, "optB88-vdW against rev-vdW-DF2": {"on_each_member's_sign": {"agree": 7, "disagree": 0}, "on_each_pair's_order": {"agree": 17, "disagree": 0, "too_close_to_tell": 4}, "mean_difference": -0.0357, "mean_absolute_difference_as_percent_of_the_mean_size": 7.0, "mean_absolute_difference_in_changes_between_members_as_percent_of_their_mean_size": 19.4}, "RPBE against rev-vdW-DF2": {"on_each_member's_sign": {"agree": 6, "disagree": 0, "too_close_to_tell": 1}, "on_each_pair's_order": {"agree": 13, "disagree": 1, "too_close_to_tell": 7}, "mean_difference": -0.0843, "mean_absolute_difference_as_percent_of_the_mean_size": 32.9, "mean_absolute_difference_in_changes_between_members_as_percent_of_their_mean_size": 103.4}}}]}